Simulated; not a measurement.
{"formula": "C8H16Au2N8Zn", "space_group": "C2/m", "property": "infrared spectrum", "method": {"name": "r²SCAN+rVV10, from the harmonic vibrations at Γ and the Born charges, with the response to a field in r²SCAN", "program": "dft", "known_error": "In our tests of r²SCAN on 200 measured infrared and Raman lines of 41 crystals, half of the frequencies were within 1.6% and nine in ten within 7%, soft ones worst, but no intensity was compared with a measurement."}, "notes": ["By symmetry, the optical modes are 24Ag + 24Bg, seen in Raman spectra alone; and 24Au + 30Bu, seen in infrared spectra alone.", "Only a few kinds of bond are examined in naming a mode's motion, so it may also stretch others.", "The lines are at their harmonic, transverse frequencies. Stability away from Γ wasn't calculated. Intensities are areas, averaged over directions and for a mole of the formula as it's written. A relative one has the largest as 100, and is null where symmetry forbids the line. Brackets give the direction of the field that is absorbed. Only the main shares of the kinetic energy are given.", "Harmonic stretches of bonds to H lie several per cent above the real ones.", "The values leave out spin–orbit coupling.", "The remaining notes are on the crystal's structure and ground state.", "The gap in r²SCAN+rVV10 is typically 20 to 30% too narrow, by our tests.", "With spin–orbit coupling a gap in r²SCAN+rVV10 is usually too narrow, so it needn't be nearer the real one than the gap without."], "values": {"infrared_active_lines": 54, "strongest_line_cm-1": 985, "its_intensity_km_per_mol": 849, "total_intensity_km_per_mol": 4990, "highest_polar_longitudinal_frequency_cm-1": 3515, "lines": [{"frequency_cm-1": 38, "symmetry": "Bu (⊥ b)", "relative_intensity": 0, "raman_active": false, "kinetic_energy": "Au 41%, Zn 29%"}, {"frequency_cm-1": 40, "symmetry": "Au (∥ b)", "relative_intensity": 0, "raman_active": false, "kinetic_energy": "Au 84%"}, {"frequency_cm-1": 46, "symmetry": "Bg", "relative_intensity": null, "raman_active": true, "kinetic_energy": "C 44%, N 43%"}, {"frequency_cm-1": 53, "symmetry": "Bu (⊥ b)", "relative_intensity": 3, "raman_active": false, "kinetic_energy": "Au 33%, Zn 29%, N 21%"}, {"frequency_cm-1": 63, "symmetry": "Bu (⊥ b)", "relative_intensity": 4, "raman_active": false, "kinetic_energy": "Au 57%, Zn 29%"}, {"frequency_cm-1": 64, "symmetry": "Au (∥ b)", "relative_intensity": 1, "raman_active": false, "kinetic_energy": "Au 34%, Zn 24%, N 22%"}, {"frequency_cm-1": 73, "symmetry": "Bg", "relative_intensity": null, "raman_active": true, "kinetic_energy": "C 50%, N 36%"}, {"frequency_cm-1": 75, "symmetry": "Bu (⊥ b)", "relative_intensity": 0, "raman_active": false, "kinetic_energy": "Au 86%"}, {"frequency_cm-1": 83, "symmetry": "Bu (⊥ b)", "relative_intensity": 0, "raman_active": false, "kinetic_energy": "N 29%, Au 27%, C 20%"}, {"frequency_cm-1": 92, "symmetry": "Bg", "relative_intensity": null, "raman_active": true, "kinetic_energy": "N 76%, C 24%", "motion": "shifts CN groups"}, {"frequency_cm-1": 107, "symmetry": "Bu (⊥ b)", "relative_intensity": 4, "raman_active": false, "kinetic_energy": "Zn 35%, N 29%, C 18%"}, {"frequency_cm-1": 115, "symmetry": "Bg", "relative_intensity": null, "raman_active": true, "kinetic_energy": "N 58%, C 36%", "motion": "shifts CN groups"}, {"frequency_cm-1": 115, "symmetry": "Bu (⊥ b)", "relative_intensity": 3, "raman_active": false, "kinetic_energy": "N 61%, C 25%"}, {"frequency_cm-1": 124, "symmetry": "Ag", "relative_intensity": null, "raman_active": true, "kinetic_energy": "N 72%, C 25%", "motion": "shifts CN groups"}, {"frequency_cm-1": 143, "symmetry": "Bu (⊥ b)", "relative_intensity": 8, "raman_active": false, "kinetic_energy": "N 68%, C 17%", "motion": "shifts CN groups"}, {"frequency_cm-1": 157, "symmetry": "Au (∥ b)", "relative_intensity": 7, "raman_active": false, "kinetic_energy": "N 72%, C 15%"}, {"frequency_cm-1": 163, "symmetry": "Au (∥ b)", "relative_intensity": 0, "raman_active": false, "kinetic_energy": "N 64%, H 20%, C 15%"}, {"frequency_cm-1": 173, "symmetry": "Ag", "relative_intensity": null, "raman_active": true, "kinetic_energy": "N 56%, H 25%, C 19%", "motion": "shifts NH₂ groups"}, {"frequency_cm-1": 194, "symmetry": "Bg", "relative_intensity": null, "raman_active": true, "kinetic_energy": "N 60%, C 21%, H 20%", "motion": "shifts NH₂ groups"}, {"frequency_cm-1": 208, "symmetry": "Bg", "relative_intensity": null, "raman_active": true, "kinetic_energy": "N 39%, C 36%, H 25%"}, {"frequency_cm-1": 218, "symmetry": "Bu (⊥ b)", "relative_intensity": 0, "raman_active": false, "kinetic_energy": "N 46%, H 27%, C 25%"}, {"frequency_cm-1": 219, "symmetry": "Ag", "relative_intensity": null, "raman_active": true, "kinetic_energy": "C 49%, N 34%, H 16%", "motion": "shifts C₂H₄ groups"}, {"frequency_cm-1": 227, "symmetry": "Bu (⊥ b)", "relative_intensity": 14, "raman_active": false, "kinetic_energy": "N 71%"}, {"frequency_cm-1": 237, "symmetry": "Bg", "relative_intensity": null, "raman_active": true, "kinetic_energy": "N 67%, C 17%, H 16%", "motion": "shifts NH₂ groups"}, {"frequency_cm-1": 258, "symmetry": "Au (∥ b)", "relative_intensity": 7, "raman_active": false, "kinetic_energy": "Zn 55%, C 22%"}, {"frequency_cm-1": 310, "symmetry": "Bg", "relative_intensity": null, "raman_active": true, "kinetic_energy": "C 74%, N 24%", "motion": "turns CN groups"}, {"frequency_cm-1": 310, "symmetry": "Bg", "relative_intensity": null, "raman_active": true, "kinetic_energy": "C 69%, N 31%", "motion": "turns CN groups"}, {"frequency_cm-1": 324, "symmetry": "Ag", "relative_intensity": null, "raman_active": true, "kinetic_energy": "C 61%, N 24%, H 15%", "motion": "turns CN groups"}, {"frequency_cm-1": 329, "symmetry": "Bg", "relative_intensity": null, "raman_active": true, "kinetic_energy": "C 63%, N 35%", "motion": "turns CN groups"}, {"frequency_cm-1": 329, "symmetry": "Bu (⊥ b)", "relative_intensity": 6, "raman_active": false, "kinetic_energy": "N 54%, Zn 22%, H 16%", "motion": "shifts NH₂ groups"}, {"frequency_cm-1": 332, "symmetry": "Au (∥ b)", "relative_intensity": 0, "raman_active": false, "kinetic_energy": "H 52%, C 24%, N 20%"}, {"frequency_cm-1": 340, "symmetry": "Ag", "relative_intensity": null, "raman_active": true, "kinetic_energy": "H 39%, C 34%, N 27%"}, {"frequency_cm-1": 414, "symmetry": "Bu (⊥ b)", "relative_intensity": 7, "raman_active": false, "kinetic_energy": "C 81%, N 15%", "motion": "turns CN groups"}, {"frequency_cm-1": 422, "symmetry": "Au (∥ b)", "relative_intensity": 3, "raman_active": false, "kinetic_energy": "N 48%, C 32%, Au 17%", "motion": "shifts CN groups"}, {"frequency_cm-1": 427, "symmetry": "Au (∥ b)", "relative_intensity": 0, "raman_active": false, "kinetic_energy": "C 79%, N 16%", "motion": "turns CN groups"}, {"frequency_cm-1": 428, "symmetry": "Bu (⊥ b)", "relative_intensity": 6, "raman_active": false, "kinetic_energy": "C 65%, N 26%"}, {"frequency_cm-1": 432, "symmetry": "Bu (⊥ b)", "relative_intensity": 1, "raman_active": false, "kinetic_energy": "C 76%, N 18%", "motion": "turns CN groups"}, {"frequency_cm-1": 434, "symmetry": "Ag", "relative_intensity": null, "raman_active": true, "kinetic_energy": "N 72%, H 17%", "motion": "shifts NH₂ groups"}, {"frequency_cm-1": 437, "symmetry": "Au (∥ b)", "relative_intensity": 0, "raman_active": false, "kinetic_energy": "N 66%, H 17%", "motion": "shifts NH₂ groups"}, {"frequency_cm-1": 441, "symmetry": "Bu (⊥ b)", "relative_intensity": 2, "raman_active": false, "kinetic_energy": "C 66%, N 26%"}, {"frequency_cm-1": 451, "symmetry": "Ag", "relative_intensity": null, "raman_active": true, "kinetic_energy": "N 58%, C 41%", "motion": "shifts CN groups"}, {"frequency_cm-1": 478, "symmetry": "Ag", "relative_intensity": null, "raman_active": true, "kinetic_energy": "N 58%, C 38%", "motion": "shifts CN groups"}, {"frequency_cm-1": 499, "symmetry": "Bg", "relative_intensity": null, "raman_active": true, "kinetic_energy": "H 62%, C 25%"}, {"frequency_cm-1": 501, "symmetry": "Bu (⊥ b)", "relative_intensity": 15, "raman_active": false, "kinetic_energy": "H 60%, C 24%"}, {"frequency_cm-1": 570, "symmetry": "Au (∥ b)", "relative_intensity": 4, "raman_active": false, "kinetic_energy": "H 81%, N 18%", "motion": "turns NH₂ groups"}, {"frequency_cm-1": 597, "symmetry": "Ag", "relative_intensity": null, "raman_active": true, "kinetic_energy": "H 80%, N 20%", "motion": "turns NH₂ groups"}, {"frequency_cm-1": 622, "symmetry": "Bg", "relative_intensity": null, "raman_active": true, "kinetic_energy": "H 68%, N 22%", "motion": "turns NH₂ groups"}, {"frequency_cm-1": 661, "symmetry": "Bu (⊥ b)", "relative_intensity": 38, "raman_active": false, "kinetic_energy": "H 70%, N 22%", "motion": "turns NH₂ groups"}, {"frequency_cm-1": 865, "symmetry": "Bg", "relative_intensity": null, "raman_active": true, "kinetic_energy": "H 57%, N 22%, C 21%"}, {"frequency_cm-1": 880, "symmetry": "Au (∥ b)", "relative_intensity": 2, "raman_active": false, "kinetic_energy": "C 50%, H 35%"}, {"frequency_cm-1": 880, "symmetry": "Bu (⊥ b)", "relative_intensity": 0, "raman_active": false, "kinetic_energy": "H 52%, N 24%, C 24%"}, {"frequency_cm-1": 881, "symmetry": "Ag", "relative_intensity": null, "raman_active": true, "kinetic_energy": "C 50%, H 35%, N 15%"}, {"frequency_cm-1": 968, "symmetry": "Au (∥ b)", "relative_intensity": 43, "raman_active": false, "kinetic_energy": "H 78%, C 19%"}, {"frequency_cm-1": 977, "symmetry": "Ag", "relative_intensity": null, "raman_active": true, "kinetic_energy": "H 77%, C 22%"}, {"frequency_cm-1": 985, "symmetry": "Au (∥ b)", "relative_intensity": 100, "raman_active": false, "kinetic_energy": "H 56%, N 26%, C 18%", "motion": "turns NH₂ groups"}, {"frequency_cm-1": 1023, "symmetry": "Bu (⊥ b)", "relative_intensity": 10, "raman_active": false, "kinetic_energy": "H 60%, C 26%"}, {"frequency_cm-1": 1025, "symmetry": "Bg", "relative_intensity": null, "raman_active": true, "kinetic_energy": "H 52%, C 30%, N 18%"}, {"frequency_cm-1": 1032, "symmetry": "Ag", "relative_intensity": null, "raman_active": true, "kinetic_energy": "H 40%, N 35%, C 25%"}, {"frequency_cm-1": 1069, "symmetry": "Bg", "relative_intensity": null, "raman_active": true, "kinetic_energy": "H 83%"}, {"frequency_cm-1": 1073, "symmetry": "Bu (⊥ b)", "relative_intensity": 0, "raman_active": false, "kinetic_energy": "H 74%"}, {"frequency_cm-1": 1086, "symmetry": "Au (∥ b)", "relative_intensity": 0, "raman_active": false, "kinetic_energy": "H 53%, C 34%"}, {"frequency_cm-1": 1101, "symmetry": "Ag", "relative_intensity": null, "raman_active": true, "kinetic_energy": "H 71%, C 21%"}, {"frequency_cm-1": 1131, "symmetry": "Bg", "relative_intensity": null, "raman_active": true, "kinetic_energy": "H 64%, C 18%, N 17%", "motion": "turns NH₂ groups"}, {"frequency_cm-1": 1136, "symmetry": "Bu (⊥ b)", "relative_intensity": 2, "raman_active": false, "kinetic_energy": "H 69%, C 15%, N 15%", "motion": "turns NH₂ groups"}, {"frequency_cm-1": 1287, "symmetry": "Au (∥ b)", "relative_intensity": 6, "raman_active": false, "kinetic_energy": "H 68%, C 27%"}, {"frequency_cm-1": 1292, "symmetry": "Ag", "relative_intensity": null, "raman_active": true, "kinetic_energy": "H 85%", "motion": "bends C₂H₄ groups"}, {"frequency_cm-1": 1294, "symmetry": "Au (∥ b)", "relative_intensity": 7, "raman_active": false, "kinetic_energy": "H 84%", "motion": "bends C₂H₄ groups"}, {"frequency_cm-1": 1302, "symmetry": "Ag", "relative_intensity": null, "raman_active": true, "kinetic_energy": "H 66%, C 29%"}, {"frequency_cm-1": 1338, "symmetry": "Bg", "relative_intensity": null, "raman_active": true, "kinetic_energy": "H 81%"}, {"frequency_cm-1": 1343, "symmetry": "Bu (⊥ b)", "relative_intensity": 3, "raman_active": false, "kinetic_energy": "H 81%"}, {"frequency_cm-1": 1380, "symmetry": "Bg", "relative_intensity": null, "raman_active": true, "kinetic_energy": "H 75%, C 20%", "motion": "bends C₂H₄ groups"}, {"frequency_cm-1": 1386, "symmetry": "Bu (⊥ b)", "relative_intensity": 0, "raman_active": false, "kinetic_energy": "H 75%, C 21%", "motion": "bends C₂H₄ groups"}, {"frequency_cm-1": 1407, "symmetry": "Au (∥ b)", "relative_intensity": 0, "raman_active": false, "kinetic_energy": "H 67%, C 30%"}, {"frequency_cm-1": 1408, "symmetry": "Ag", "relative_intensity": null, "raman_active": true, "kinetic_energy": "H 67%, C 29%"}, {"frequency_cm-1": 1479, "symmetry": "Bg", "relative_intensity": null, "raman_active": true, "kinetic_energy": "H 93%", "motion": "bends C₂H₄ groups"}, {"frequency_cm-1": 1481, "symmetry": "Bu (⊥ b)", "relative_intensity": 4, "raman_active": false, "kinetic_energy": "H 93%", "motion": "bends C₂H₄ groups"}, {"frequency_cm-1": 1483, "symmetry": "Ag", "relative_intensity": null, "raman_active": true, "kinetic_energy": "H 93%", "motion": "bends C₂H₄ groups"}, {"frequency_cm-1": 1484, "symmetry": "Au (∥ b)", "relative_intensity": 0, "raman_active": false, "kinetic_energy": "H 93%", "motion": "bends C₂H₄ groups"}, {"frequency_cm-1": 1619, "symmetry": "Au (∥ b)", "relative_intensity": 3, "raman_active": false, "kinetic_energy": "H 92%", "motion": "bends NH₂ groups"}, {"frequency_cm-1": 1619, "symmetry": "Bg", "relative_intensity": null, "raman_active": true, "kinetic_energy": "H 93%", "motion": "bends NH₂ groups"}, {"frequency_cm-1": 1624, "symmetry": "Bu (⊥ b)", "relative_intensity": 21, "raman_active": false, "kinetic_energy": "H 93%", "motion": "bends NH₂ groups"}, {"frequency_cm-1": 1627, "symmetry": "Ag", "relative_intensity": null, "raman_active": true, "kinetic_energy": "H 92%", "motion": "bends NH₂ groups"}, {"frequency_cm-1": 2187, "symmetry": "Bu (⊥ b)", "relative_intensity": 42, "raman_active": false, "kinetic_energy": "C 56%, N 44%", "motion": "stretches C–N"}, {"frequency_cm-1": 2192, "symmetry": "Au (∥ b)", "relative_intensity": 23, "raman_active": false, "kinetic_energy": "C 56%, N 44%", "motion": "stretches C–N"}, {"frequency_cm-1": 2208, "symmetry": "Ag", "relative_intensity": null, "raman_active": true, "kinetic_energy": "C 57%, N 43%", "motion": "stretches C–N"}, {"frequency_cm-1": 2212, "symmetry": "Ag", "relative_intensity": null, "raman_active": true, "kinetic_energy": "C 58%, N 42%", "motion": "stretches C–N"}, {"frequency_cm-1": 3031, "symmetry": "Bg", "relative_intensity": null, "raman_active": true, "kinetic_energy": "H 94%", "motion": "stretches C–H symmetrically"}, {"frequency_cm-1": 3032, "symmetry": "Bu (⊥ b)", "relative_intensity": 3, "raman_active": false, "kinetic_energy": "H 94%", "motion": "stretches C–H symmetrically"}, {"frequency_cm-1": 3036, "symmetry": "Ag", "relative_intensity": null, "raman_active": true, "kinetic_energy": "H 95%", "motion": "stretches C–H symmetrically"}, {"frequency_cm-1": 3037, "symmetry": "Au (∥ b)", "relative_intensity": 26, "raman_active": false, "kinetic_energy": "H 95%", "motion": "stretches C–H symmetrically"}, {"frequency_cm-1": 3083, "symmetry": "Au (∥ b)", "relative_intensity": 11, "raman_active": false, "kinetic_energy": "H 91%", "motion": "stretches C–H antisymmetrically"}, {"frequency_cm-1": 3085, "symmetry": "Ag", "relative_intensity": null, "raman_active": true, "kinetic_energy": "H 91%", "motion": "stretches C–H antisymmetrically"}, {"frequency_cm-1": 3098, "symmetry": "Bu (⊥ b)", "relative_intensity": 6, "raman_active": false, "kinetic_energy": "H 91%", "motion": "stretches C–H antisymmetrically"}, {"frequency_cm-1": 3100, "symmetry": "Bg", "relative_intensity": null, "raman_active": true, "kinetic_energy": "H 91%", "motion": "stretches C–H antisymmetrically"}, {"frequency_cm-1": 3421, "symmetry": "Bg", "relative_intensity": null, "raman_active": true, "kinetic_energy": "H 95%", "motion": "stretches N–H symmetrically"}, {"frequency_cm-1": 3422, "symmetry": "Bu (⊥ b)", "relative_intensity": 41, "raman_active": false, "kinetic_energy": "H 95%", "motion": "stretches N–H symmetrically"}, {"frequency_cm-1": 3426, "symmetry": "Au (∥ b)", "relative_intensity": 9, "raman_active": false, "kinetic_energy": "H 95%", "motion": "stretches N–H symmetrically"}, {"frequency_cm-1": 3430, "symmetry": "Ag", "relative_intensity": null, "raman_active": true, "kinetic_energy": "H 95%", "motion": "stretches N–H symmetrically"}, {"frequency_cm-1": 3511, "symmetry": "Bg", "relative_intensity": null, "raman_active": true, "kinetic_energy": "H 92%", "motion": "stretches N–H antisymmetrically"}, {"frequency_cm-1": 3511, "symmetry": "Bu (⊥ b)", "relative_intensity": 72, "raman_active": false, "kinetic_energy": "H 92%", "motion": "stretches N–H antisymmetrically"}, {"frequency_cm-1": 3514, "symmetry": "Au (∥ b)", "relative_intensity": 15, "raman_active": false, "kinetic_energy": "H 92%", "motion": "stretches N–H antisymmetrically"}, {"frequency_cm-1": 3514, "symmetry": "Ag", "relative_intensity": null, "raman_active": true, "kinetic_energy": "H 92%", "motion": "stretches N–H antisymmetrically"}]}, "structure": {"cell": {"a": 10.383, "b": 13.021, "c": 6.194, "beta": 121.41}, "sites": [["Zn", "2a", 0, 0, 0], ["Au", "2b", 0, 0.5, 0], ["Au", "2d", 0, 0.5, 0.5], ["C", "4h", 0, 0.3479, 0.5], ["C", "4i", 0.2842, 0, 0.8949], ["C", "8j", 0.0847, 0.2156, 0.0929], ["N", "4h", 0, 0.2587, 0.5], ["N", "4i", 0.1615, 0, 0.8541], ["N", "8j", 0.1234, 0.1226, 0.2502], ["H", "8j", 0.0913, 0.1328, 0.3788], ["H", "8j", 0.119, 0.2859, 0.206], ["H", "8j", 0.1433, 0.2122, -0.0107], ["H", "8j", 0.2368, 0.1114, 0.3484]], "relaxed_in": "r²SCAN+rVV10", "starting_structure": "a measured one from the Crystallography Open Database"}, "ground_state": {"method": "r²SCAN+rVV10", "program": "dft", "energy_above_hull_meV_per_atom": 156, "magnetic_order": "none"}, "notes_on_the_results": {"notes": ["The Born charges, as means over directions and each element's atoms, are 2.31 for Zn, 0.36 for Au, 0.15 for C, −0.81 for N and 0.14 for H. A line's dipole needn't follow from the mean Born charges, since their principal values run from 1.66 to 2.70 for Zn, from −0.31 to 1.20 for Au, from −0.66 to 0.78 for C, from −1.52 to −0.44 for N and from −0.28 to 0.49 for H.", "The remaining notes are on the crystal's structure and ground state.", "Its volume ends 7% smaller than in the measured structure from which it began. The calculation leaves out thermal and zero-point expansion."]}, "run_times": {"this_property": ["r²SCAN+rVV10 finite-difference Γ-point phonons with their ground state (35 atoms, 45 k-points): 6.5 min on 16 vCPUs (Intel Xeon).", "r²SCAN DFPT permittivity and Born charges with their ground state (35 atoms, 45 k-points, 441-point k-mesh for the density and further k-points of its own for the field's response): 6.3 min on 16 vCPUs (Intel Xeon).", "Together these used 3.4 vCPU-hours."]}}